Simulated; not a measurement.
{"case": "Sb in place of Si at the interface of SiO₂ on Si(110), abrupt model", "method": "The results below are calculated by density functional theory, and not measured. Each follows the name of its functional. The learned potential PET-MAD relaxed 291 starting structures. From its lowest, undistorted sites and displacements of the best, r²SCAN in our DFT code (PAW, 500 eV, Gaussian smearing of 0.1 eV) relaxed 35 to 0.02 eV/Å on a shifted 3×3 k-mesh, and gave the listed sites' values on 6×5. The slab has a dipole correction. Its two ends are held, at the distance that PET-MAD's relaxation or else the clean cell gave, unless r²SCAN's stress across it was over 0.3 GPa and so reset that. HSE06, also in our DFT code, ran on the whole cell at r²SCAN's structures. Its value is its difference from r²SCAN on 3×3, added to r²SCAN's. Taking that on 2×2 instead moves the energies and shifts that are given by up to 0.01 eV. For the lower density, only each region's lowest site, and any undistorted rival of a distorted one, were relaxed again by r²SCAN in a wider cell, with spin where they had it and values on 3×3. The meshes leave a change of under about 0.03 eV between the densities unresolved. A site has spin only where a moment is given, but HSE06 also allows it on the others that have no wide gap. Nothing has spin–orbit coupling.", "check_against_measurements": "This method failed its check against measurements: at Si/SiO₂, r²SCAN missed six segregation energies from silicon's interior by 0.46 eV (root mean square), binding all five donors and acceptors 0.4 to 0.5 eV too weakly, and HSE06 did no better. Four energies that involve the oxide's interior put the dopant 2.5 to 4.6 eV too high there, and five potential steps missed measured changes in the band offset, mostly at unknown densities of dopant, by 1.06 eV, against 0.64 eV for guessing no change. No measurement tested the offsets themselves, which site is lowest, or any interface but SiO₂ on Si and on SiC.", "numerical_checks": "In 13 cases at insulators, r²SCAN single points in VASP came within 0.06 eV of our DFT code's for one segregation energy each and any shift, and a finer k-mesh moved those by up to 0.03 eV. A longer search found one lower site for that energy, of N by 0.18 eV, and a form of Se in Si that only a dense sheet can take.", "limits": "This is one ordered interface at 0 K, with one dopant atom in each cell. It has no steps, dislocations, vacancies, clusters or second phases, which can dominate a real sample, and nothing tests whether so much of the dopant would dissolve.", "interface": "Calculated figures here are r²SCAN's, unless another method is named. The slab has 30 Å of Si(110), at r²SCAN's lattice constant (a = 5.444 Å), under 16 Å of SiO₂. The oxide is one small network of SiO₄ tetrahedra, of about 2.2 g/cm³ on average, which stands in for the glass but repeats with the cell. The middle of its widest cage is about 2.9 Å from the nearest atom. No bond dangles, and hydrogen closes both outer faces. The cell has six Si atoms that bond both to O and to the semiconductor, with which they are counted. They lie in one plane, and each has one O neighbour. It is from 176 networks that were annealed by switching bonds under a model of springs. Of the denser ones with this bonding, the learned potential PET-MAD picked and annealed four of low energy, and r²SCAN's energies chose among those. A real interface has many local structures, and this is only one. It was relaxed in r²SCAN with its top free, and its outer atoms at both ends are held from then on. Two dozen coolings of 3 ps with PET-MAD, which began at 700 to 1900 K, all returned to it.", "definitions": "The segregation energy is that of the cell with Sb on the lowest site found at the interface, less that with it on the lowest found in one side's interior, both in place of Si. It is negative where the dopant prefers the interface, which reaches from about 4.8 Å under the boundary to 3.0 Å over it. The boundary is the height at which Si, below, meets SiO₂. The energies in sites count from that lowest site at the interface. Every cell is neutral and has one dopant, so in an interior too the dopants form a sheet. Its carriers can pass to the other side, 1 to 2 nm away, so that reference isn't a bulk crystal's at a set Fermi level. The shift, or potential step, is the rise that the dopant gives to the bands of SiO₂ against those of Si, from the electrostatic potential at each side's deep atoms. Sb was also tried in place of O or as an interstitial, with DFT only where the potential put that near the lowest. Sites that replace different atoms are compared at the chemical potentials that the crystals Si and SiO₂ set, which is the oxygen-poor limit, with silica or germania in the quartz form.", "warnings": ["Some of these results are doubtful; see the notes after them."], "dopant_density_in_1e14_per_cm2": 1.59, "segregation_energy_eV": {"from the interior of Si": {"r2SCAN": 0.01, "HSE06": 0.01}, "from the interior of SiO₂": {"r2SCAN": null, "HSE06": null}}, "potential_step_eV": {"r2SCAN": -0.64, "HSE06": -0.65}, "lowest_site_at_the_interface": {"relaxed_in": "r2SCAN", "place": "the second atomic layer of Si", "sort": "in place of Si", "height_over_the_boundary_A": -2.5, "neighbours": "4 Si at 2.57 to 2.63 Å", "replaces_atom": 7}, "partition_energy_eV": {"inside SiO₂ less inside Si": {"r2SCAN": null, "HSE06": null}}, "at_a_lower_density_in_r2SCAN": {"dopant_density_in_1e14_per_cm2": 0.8, "segregation_energy_eV": {"from the interior of Si": 0.02, "from the interior of SiO₂": null}, "potential_step_eV": -0.52, "neighbours_at_the_interface": "4 Si at 2.56 to 2.61 Å"}, "sites": [{"relaxed_in": "r2SCAN", "place": "the interior of Si", "sort": "in place of Si", "height_over_the_boundary_A": -14.1, "neighbours": "4 Si at 2.56 to 2.58 Å", "replaces_atom": 43, "counts_as_the_interface": false, "energy_eV": {"r2SCAN": -0.01, "HSE06": -0.01}}, {"relaxed_in": "r2SCAN", "place": "the fifth atomic layer of Si", "sort": "in place of Si", "height_over_the_boundary_A": -8.3, "neighbours": "4 Si at 2.56 to 2.59 Å", "replaces_atom": 25, "counts_as_the_interface": false, "energy_eV": {"r2SCAN": 0.0}, "raises_the_upper_ends_levels_against_the_lowers_by_eV": {"r2SCAN": -0.27}}, {"relaxed_in": "r2SCAN", "place": "the third atomic layer of Si", "sort": "in place of Si", "height_over_the_boundary_A": -4.4, "neighbours": "4 Si at 2.56 to 2.62 Å", "replaces_atom": 14, "counts_as_the_interface": true, "energy_eV": {"r2SCAN": 0.04, "HSE06": 0.04}, "potential_step_eV": {"r2SCAN": -0.51, "HSE06": -0.52}}, {"relaxed_in": "r2SCAN", "place": "the second atomic layer of Si", "sort": "in place of Si", "height_over_the_boundary_A": -2.7, "neighbours": "4 Si at 2.55 to 2.59 Å", "replaces_atom": 9, "counts_as_the_interface": true, "energy_eV": {"r2SCAN": 0.11}, "potential_step_eV": {"r2SCAN": -0.59}}, {"relaxed_in": "r2SCAN", "place": "the second atomic layer of Si", "sort": "in place of Si", "height_over_the_boundary_A": -2.6, "neighbours": "4 Si at 2.56 to 2.61 Å", "replaces_atom": 10, "counts_as_the_interface": true, "energy_eV": {"r2SCAN": 0.08}, "potential_step_eV": {"r2SCAN": -0.67}}, {"relaxed_in": "r2SCAN", "place": "the second atomic layer of Si", "sort": "in place of Si", "height_over_the_boundary_A": -2.5, "neighbours": "4 Si at 2.57 to 2.63 Å", "replaces_atom": 7, "counts_as_the_interface": true, "energy_eV": {"r2SCAN": 0.0, "HSE06": 0.0}, "potential_step_eV": {"r2SCAN": -0.64, "HSE06": -0.65}}, {"relaxed_in": "r2SCAN", "place": "the first atomic layer of Si", "sort": "in place of Si", "height_over_the_boundary_A": -0.4, "neighbours": "1 O at 2.12 Å and 3 Si at 2.56 to 2.61 Å", "replaces_atom": 4, "moment_muB": {"r2SCAN": 1.0}, "counts_as_the_interface": true, "energy_eV": {"r2SCAN": 0.98}, "potential_step_eV": {"r2SCAN": 0.11}}, {"relaxed_in": "r2SCAN", "place": "the interior of SiO₂", "sort": "in place of Si", "height_over_the_boundary_A": 6.4, "neighbours": "4 O at 1.92 to 2.03 Å", "replaces_atom": 112, "largest_move_of_another_atom_A": 0.8, "moment_muB": {"r2SCAN": 1.0}, "counts_as_the_interface": false, "energy_eV": {"r2SCAN": 5.26}, "raises_the_upper_ends_levels_against_the_lowers_by_eV": {"r2SCAN": 0.11}}, {"relaxed_in": "r2SCAN", "place": "the interior of SiO₂", "sort": "in place of Si", "height_over_the_boundary_A": 6.9, "neighbours": "4 O at 1.93 to 2.07 Å", "replaces_atom": 108, "largest_move_of_another_atom_A": 1.2, "moment_muB": {"r2SCAN": 0.9}, "counts_as_the_interface": false, "energy_eV": {"r2SCAN": 5.21, "HSE06": 5.34}, "raises_the_upper_ends_levels_against_the_lowers_by_eV": {"r2SCAN": 0.23}}, {"relaxed_in": "r2SCAN", "place": "the interior of SiO₂", "sort": "in place of O", "height_over_the_boundary_A": 7.1, "neighbours": "2 Si at 2.51 to 2.53 Å", "replaces_atom": 150, "moved_off_that_site_A": 1.2, "moment_muB": {"r2SCAN": 1.0}, "counts_as_the_interface": false, "energy_eV": {"r2SCAN": 0.81}}, {"relaxed_in": "r2SCAN", "place": "the interior of SiO₂", "sort": "in place of O", "height_over_the_boundary_A": 9.2, "neighbours": "2 Si at 2.52 to 2.54 Å", "replaces_atom": 141, "moved_off_that_site_A": 1.2, "moment_muB": {"r2SCAN": 1.0}, "counts_as_the_interface": false, "energy_eV": {"r2SCAN": 0.73}}], "change_in_an_electrons_potential_energy": {"about": "In r²SCAN, with the dopant on that lowest site: the median over the other atoms in slices of 4 Å, against the deep atoms of Si.", "height_over_the_boundary_A": [-30, -27, -23, -18, -13, -9, -5, -2, 2, 6, 10, 14, 16], "eV": [0.01, 0.01, 0.01, -0.01, -0.05, -0.14, -0.34, -0.59, -0.64, -0.64, -0.64, -0.65, -0.65]}, "why_null": ["For r²SCAN's segregation energy from SiO₂, HSE06's segregation energy from SiO₂, r²SCAN's partition energy, HSE06's partition energy and the lower density's energy from SiO₂: such values for the interior of SiO₂ missed measurements by 2.5 eV or more, so the calculated energies in the oxide are given only in sites."], "structures": {"about": "Cartesian positions in Å, both relaxed in r²SCAN. The doped one has the lowest site at the interface, and began from PET-MAD's relaxed structure. Atoms count from 1.", "cell": [[6.668, 0.0, 0.0], [0.0, 9.4299, 0.0], [0.0, 0.0, 60.9829]], "boundary_z": 37.24, "held_atoms": [91, 92, 93, 94, 95, 96, 97, 98, 99, 100, 101, 102, 104, 106, 117, 118, 125, 126, 127, 128, 137, 143, 154, 155, 166], "clean": ["Si 4.571 6.279 36.645", "Si 4.229 8.581 36.469", "Si 6.435 0.035 36.541", "Si 2.240 3.144 36.678", "Si 2.342 5.548 36.614", "Si 6.650 2.376 36.576", "Si 3.304 2.419 34.663", "Si 5.580 3.126 34.613", "Si 3.209 0.052 34.579", "Si 1.186 6.282 34.656", "Si 5.652 5.469 34.716", "Si 0.985 8.660 34.629", "Si 2.216 3.166 32.716", "Si 4.475 6.299 32.797", "Si 4.385 8.659 32.703", "Si 2.254 5.518 32.715", "Si 6.608 0.000 32.681", "Si 0.001 2.353 32.690", "Si 5.564 5.518 30.839", "Si 5.549 3.158 30.787", "Si 1.079 8.649 30.774", "Si 1.122 6.297 30.797", "Si 3.300 0.005 30.772", "Si 3.328 2.365 30.798", "Si 4.448 6.295 28.897", "Si 4.425 8.651 28.858", "Si 6.644 0.012 28.855", "Si 2.217 3.151 28.871", "Si 2.225 5.507 28.873", "Si 6.659 2.371 28.864", "Si 3.327 2.365 26.945", "Si 5.549 3.153 26.941", "Si 3.319 0.007 26.935", "Si 1.109 6.295 26.949", "Si 5.553 5.510 26.962", "Si 1.097 8.653 26.938", "Si 2.216 3.151 25.020", "Si 4.441 6.294 25.031", "Si 4.435 8.651 25.015", "Si 2.218 5.509 25.023", "Si 6.657 0.008 25.014", "Si 6.661 2.366 25.018", "Si 5.551 5.508 23.102", "Si 5.550 3.151 23.094", "Si 1.103 8.651 23.092", "Si 1.106 6.293 23.097", "Si 3.326 0.007 23.091", "Si 3.328 2.364 23.095", "Si 4.440 6.293 21.175", "Si 4.439 8.650 21.168", "Si 6.661 0.006 21.167", "Si 2.217 3.149 21.170", "Si 2.217 5.507 21.172", "Si 6.662 2.364 21.169", "Si 3.329 2.363 19.245", "Si 5.552 3.149 19.244", "Si 3.329 0.005 19.243", "Si 1.107 6.292 19.246", "Si 5.552 5.506 19.248", "Si 1.106 8.649 19.244", "Si 2.219 3.148 17.320", "Si 4.442 6.291 17.322", "Si 4.441 8.648 17.319", "Si 2.219 5.505 17.321", "Si 6.664 0.004 17.319", "Si 6.664 2.362 17.320", "Si 5.553 5.504 15.397", "Si 5.554 3.147 15.395", "Si 1.108 8.648 15.395", "Si 1.108 6.290 15.396", "Si 3.331 0.003 15.394", "Si 3.331 2.361 15.396", "Si 4.443 6.289 13.471", "Si 4.443 8.647 13.470", "Si 6.666 0.003 13.470", "Si 2.220 3.146 13.470", "Si 2.220 5.503 13.471", "Si 6.666 2.360 13.471", "Si 3.333 2.359 11.547", "Si 5.555 3.145 11.547", "Si 3.332 0.002 11.546", "Si 1.109 6.289 11.547", "Si 5.555 5.502 11.547", "Si 1.110 8.646 11.547", "Si 2.221 3.145 9.626", "Si 4.443 6.288 9.626", "Si 4.446 8.644 9.626", "Si 2.223 5.501 9.627", "Si 6.666 0.002 9.626", "Si 0.001 2.357 9.626", "Si 5.557 5.501 7.713", "Si 5.557 3.143 7.713", "Si 1.111 8.644 7.713", "Si 1.111 6.287 7.713", "Si 3.334 0.000 7.713", "Si 3.334 2.357 7.713", "H 4.857 5.996 6.500", "H 6.257 2.648 6.500", "H 0.411 9.139 6.500", "H 1.811 5.792 6.500", "H 4.034 8.935 6.500", "H 2.634 2.852 6.500", "Si 4.274 1.048 41.180", "Si 6.272 7.637 53.025", "Si 4.802 2.743 46.006", "Si 1.332 0.347 51.787", "Si 0.425 6.705 47.900", "Si 3.953 4.402 43.784", "Si 2.494 8.519 49.244", "Si 0.577 8.476 45.537", "Si 4.828 5.593 39.703", "Si 6.190 1.071 43.746", "Si 1.871 2.492 42.396", "Si 2.249 1.293 47.078", "Si 6.578 4.804 42.022", "Si 1.967 6.720 43.481", "Si 3.644 4.397 51.388", "Si 1.376 5.058 53.202", "Si 4.918 6.892 50.216", "Si 0.308 3.654 47.938", "Si 3.022 7.815 40.930", "Si 0.970 3.230 50.886", "Si 4.476 2.793 38.754", "Si 1.809 8.033 38.304", "H 2.606 0.671 52.447", "H 4.770 3.609 51.876", "H 1.354 4.396 54.510", "H 5.333 7.725 54.144", "O 3.150 8.764 37.726", "O 1.012 1.420 43.235", "O 1.479 2.662 47.446", "O 5.158 1.238 42.516", "O 6.112 6.730 49.164", "O 3.151 2.434 37.880", "O 2.795 1.695 41.339", "O 1.851 7.340 48.343", "O 2.905 5.140 52.645", "O 1.627 7.459 44.861", "O 4.143 4.142 39.559", "O 6.168 5.502 40.614", "O 6.495 7.634 46.705", "O 0.851 3.527 41.676", "O 5.483 7.236 51.678", "O 4.911 1.679 39.835", "O 5.569 3.108 47.370", "O 1.568 8.754 50.550", "O 3.301 5.856 43.693", "O 0.481 8.817 37.865", "O 3.603 1.708 46.306", "O 6.211 9.009 44.397", "O 5.806 2.084 44.934", "O 5.246 4.325 42.812", "O 2.604 0.478 48.426", "O 0.521 4.199 52.108", "O 0.326 9.074 52.838", "O 2.570 3.403 50.676", "O 1.343 0.333 46.149", "O 1.835 8.144 39.901", "O 2.863 3.289 43.377", "O 5.754 3.048 37.795", "O 0.614 5.165 47.426", "O 4.194 8.904 40.903", "O 3.713 6.426 40.514", "O 0.188 3.654 49.548", "O 2.327 7.825 42.374", "O 0.743 6.530 53.349", "O 4.311 4.130 45.334", "O 1.723 6.467 37.855", "O 0.627 1.699 51.241", "O 3.970 8.090 49.709", "O 5.160 6.146 38.209", "O 4.092 5.506 50.300", "O 0.724 5.819 42.975"], "doped": ["Si 4.589 6.208 36.598", "Si 4.263 8.507 36.399", "Si 6.450 -0.004 36.432", "Si 2.088 3.191 36.836", "Si 2.334 5.558 36.565", "Si 6.589 2.332 36.527", "Sb 3.270 2.406 34.622", "Si 5.763 3.161 34.509", "Si 3.210 -0.180 34.468", "Si 1.192 6.236 34.573", "Si 5.653 5.473 34.625", "Si 0.962 8.599 34.523", "Si 2.136 3.195 32.452", "Si 4.481 6.252 32.680", "Si 4.401 8.600 32.554", "Si 2.247 5.524 32.601", "Si 6.610 -0.043 32.567", "Si -0.013 2.301 32.539", "Si 5.565 5.485 30.717", "Si 5.538 3.130 30.650", "Si 1.074 8.629 30.648", "Si 1.115 6.281 30.676", "Si 3.294 -0.027 30.646", "Si 3.334 2.328 30.633", "Si 4.444 6.271 28.780", "Si 4.425 8.625 28.736", "Si 6.637 -0.009 28.732", "Si 2.206 3.131 28.730", "Si 2.225 5.485 28.756", "Si 6.659 2.343 28.735", "Si 3.326 2.343 26.815", "Si 5.546 3.134 26.819", "Si 3.316 -0.014 26.816", "Si 1.107 6.273 26.834", "Si 5.551 5.490 26.845", "Si 1.096 8.630 26.819", "Si 2.213 3.133 24.896", "Si 4.439 6.276 24.915", "Si 4.434 8.632 24.897", "Si 2.216 5.490 24.907", "Si 6.655 -0.011 24.897", "Si 6.660 2.347 24.898", "Si 5.550 5.491 22.986", "Si 5.549 3.134 22.976", "Si 1.102 8.634 22.975", "Si 1.105 6.277 22.982", "Si 3.324 -0.009 22.974", "Si 3.327 2.348 22.974", "Si 4.439 6.278 21.059", "Si 4.438 8.635 21.052", "Si 6.660 -0.008 21.052", "Si 2.216 3.135 21.051", "Si 2.216 5.493 21.056", "Si 6.661 2.349 21.052", "Si 3.328 2.350 19.127", "Si 5.551 3.137 19.128", "Si 3.328 -0.007 19.127", "Si 1.106 6.280 19.131", "Si 5.551 5.494 19.132", "Si 1.105 8.637 19.128", "Si 2.218 3.138 17.203", "Si 4.441 6.281 17.206", "Si 4.440 8.638 17.203", "Si 2.218 5.495 17.205", "Si 6.663 -0.006 17.203", "Si 6.663 2.352 17.203", "Si 5.552 5.496 15.280", "Si 5.553 3.139 15.278", "Si 1.107 8.640 15.278", "Si 1.108 6.282 15.280", "Si 3.330 -0.005 15.278", "Si 3.330 2.353 15.278", "Si 4.443 6.283 13.355", "Si 4.442 8.641 13.354", "Si 6.665 -0.003 13.353", "Si 2.220 3.140 13.353", "Si 2.219 5.497 13.354", "Si 6.665 2.354 13.354", "Si 3.332 2.355 11.430", "Si 5.554 3.141 11.430", "Si 3.331 -0.002 11.430", "Si 1.109 6.285 11.431", "Si 5.555 5.498 11.431", "Si 1.110 8.641 11.430", "Si 2.221 3.143 9.509", "Si 4.443 6.286 9.509", "Si 4.445 8.642 9.509", "Si 2.222 5.499 9.509", "Si 6.666 -0.001 9.509", "Si 0.000 2.355 9.509", "Si 5.557 5.501 7.595", "Si 5.557 3.143 7.595", "Si 1.111 8.644 7.595", "Si 1.111 6.287 7.595", "Si 3.334 0.000 7.595", "Si 3.334 2.357 7.595", "H 4.857 5.996 6.382", "H 6.257 2.648 6.382", "H 0.411 9.139 6.382", "H 1.811 5.792 6.382", "H 4.034 8.935 6.382", "H 2.634 2.852 6.382", "Si 4.258 1.022 41.193", "Si 6.272 7.637 53.025", "Si 4.790 2.753 46.000", "Si 1.332 0.347 51.787", "Si 0.430 6.699 47.899", "Si 3.930 4.393 43.761", "Si 2.495 8.519 49.243", "Si 0.575 8.468 45.521", "Si 4.837 5.567 39.673", "Si 6.174 1.069 43.751", "Si 1.849 2.476 42.386", "Si 2.241 1.287 47.071", "Si 6.554 4.778 42.008", "Si 1.937 6.693 43.448", "Si 3.644 4.397 51.388", "Si 1.376 5.058 53.202", "Si 4.919 6.892 50.214", "Si 0.299 3.651 47.936", "Si 3.007 7.798 40.883", "Si 0.969 3.230 50.885", "Si 4.403 2.745 38.764", "Si 1.840 8.073 38.229", "H 2.606 0.671 52.447", "H 4.770 3.609 51.876", "H 1.354 4.396 54.510", "H 5.333 7.725 54.144", "O 3.191 8.780 37.645", "O 0.996 1.407 43.234", "O 1.455 2.645 47.440", "O 5.143 1.247 42.523", "O 6.109 6.731 49.157", "O 3.000 2.437 37.993", "O 2.779 1.672 41.341", "O 1.854 7.335 48.346", "O 2.905 5.140 52.645", "O 1.619 7.464 44.816", "O 4.172 4.103 39.586", "O 6.164 5.508 40.609", "O 6.509 7.618 46.692", "O 0.826 3.500 41.652", "O 5.483 7.236 51.678", "O 4.875 1.626 39.824", "O 5.551 3.132 47.364", "O 1.568 8.755 50.548", "O 3.288 5.853 43.658", "O 0.513 8.850 37.782", "O 3.593 1.717 46.305", "O 6.191 9.007 44.402", "O 5.802 2.084 44.941", "O 5.213 4.297 42.779", "O 2.601 0.473 48.419", "O 0.521 4.199 52.108", "O 0.326 9.074 52.838", "O 2.568 3.405 50.673", "O 1.350 0.318 46.135", "O 1.871 8.200 39.824", "O 2.830 3.286 43.366", "O 5.582 2.950 37.684", "O 0.625 5.159 47.431", "O 4.193 8.870 40.964", "O 3.702 6.421 40.431", "O 0.182 3.646 49.547", "O 2.244 7.758 42.292", "O 0.743 6.530 53.349", "O 4.296 4.130 45.311", "O 1.740 6.507 37.793", "O 0.626 1.699 51.243", "O 3.971 8.092 49.710", "O 5.184 6.059 38.162", "O 4.095 5.506 50.300", "O 0.694 5.762 42.999"]}, "notes_on_the_results": {"warnings": ["In r²SCAN a site in the third atomic layer of Si is only 0.04 eV over the interface's lowest and gives a shift of −0.51 eV, so the shift hangs on which is taken.", "The doped cell has a partly filled band. So its step includes the band bending in Si by any carriers that balance the dopant's charge, and isn't a change in the band offset."]}, "run_times": ["r²SCAN relaxation in our DFT code, 49 runs (173 to 346 atoms): 79 to 1,497 s each on 16 vCPUs (AMD EPYC).", "search of the dopant's sites with the learned potential PET-MAD (173 atoms): 680 s on 16 vCPUs (Intel Xeon).", "r²SCAN single point in our DFT code, 25 runs (2 to 346 atoms): 4 to 471 s each on 16 vCPUs (AMD EPYC, Intel Xeon).", "r²SCAN single point in our DFT code, 5 runs (173 atoms): 287 to 373 s each on 32 vCPUs (AMD EPYC).", "HSE06 single point in our DFT code, 5 runs (173 atoms): 134 to 155 s each on 32 vCPUs (AMD EPYC).", "HSE06 single point in our DFT code, 4 runs (173 atoms): 255 to 448 s each on 60 vCPUs (Intel Xeon).", "HSE06 single point in our DFT code (173 atoms): 112 s on 16 vCPUs (AMD EPYC).", "r²SCAN relaxation in our DFT code (346 atoms): 924 s on 32 vCPUs (AMD EPYC).", "run in our DFT code that needed a larger machine (346 atoms): 615 s on 32 vCPUs (AMD EPYC).", "r²SCAN single point in our DFT code (346 atoms): 733 s on 60 vCPUs (Intel Xeon).", "r²SCAN band edges of a bulk crystal in our DFT code, 2 runs (2 atoms): 4 to 5 s each on 16 vCPUs (AMD EPYC).", "HSE06 band edges of a bulk crystal in our DFT code (2 atoms): 6 s on 16 vCPUs (AMD EPYC)."]}